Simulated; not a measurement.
{"series": "On fluorinated anatase TiO₂(101), with 10.3 F per nm², a reagent hands one Cl to one Ti atom, and leaves with one of the surface's halogen atoms", "what_changes": "the reagent", "about": "These values are gathered from the members' own records, and the series may have further members that aren't given here. A pair of members is compared in the methods that have both. The methods disagree on it if two put it in opposite orders, each by more than any stated margin, and it's otherwise too close to tell if one is within that margin. Signs are counted likewise. A percentage is null where the mean size is within the margin. Agreement between methods doesn't show that they're right.", "quantities": [{"quantity": "the barrier from the lowest earlier minimum on the surface to the saddle, in eV", "methods_and_checks": ["A model of a step in thermal atomic layer etching. Materials and reagents are varied systematically, so this pair needn't be a known or workable etch. A star marks what is bound to the surface. Each gas is the one written molecule, though some would condense or form dimers, as those of Al and Ga do strongly. Plane-wave PAW DFT on slabs in the DFT code, with no zero-point terms. A learned potential proposed the structures, r²SCAN+rVV10 converged them, and any other method is a single point on those. This sort missed our check against the temperatures at which chlorosilanes begin to exchange Cl for F on fluoride powders, which tests only an order. Over 14 cases, the path's highest point over the free reagent in r²SCAN+rVV10 put 16 of 22 like pairs (73%) in the measured order, where the mark was 75% and chance gives 50%. No other reagent or sort of surface was tested. Si(CH₃)₄, which doesn't react, lay above SiCl₄ on 5 of the 5 fluorides that have both values, where the mark was 5 of 6. No single step's measured barrier was found. RPBE has no dispersion term, so can put a state that dispersion binds, as it does a large adsorbed molecule, far too high. The methods' agreement is therefore also counted without it. A search with twice the effort and another seed led DFT to a highest saddle or a product over 0.1 eV lower in 8 of 28 repeated cases (by up to 1.19 eV), and to another sort of outcome in 3. On bare oxides alone, it found a lower one in 4 of 7. "], "members": [{"member": "SiCl₂(CH₃)₂", "note": "F* + SiCl₂(CH₃)₂ → Cl* + SiFCl(CH₃)₂. Si goes to a terminal F of the same Ti atom. Its own record lists a doubt.", "r²SCAN+rVV10": 1.27, "HSE06-D3(BJ)": 1.4, "rev-vdW-DF2": 1.26, "RPBE": 1.77}, {"member": "SiCl₄", "note": "F* + SiCl₄ → Cl* + SiFCl₃. Si goes to a terminal F of the same Ti atom.", "r²SCAN+rVV10": 1.36, "HSE06-D3(BJ)": 1.48, "rev-vdW-DF2": 1.36, "RPBE": 1.88, "ωB97M-V": 1.48}, {"member": "TiCl₄", "note": "F* + TiCl₄ → Cl* + TiFCl₃. Ti goes to a terminal F of the same Ti atom.", "r²SCAN+rVV10": 0.76, "HSE06-D3(BJ)": 0.82, "rev-vdW-DF2": 0.81, "RPBE": 1.22, "ωB97M-V": 0.85}], "agreement": {"margin": 0.03, "all methods but RPBE": {"on_each_member's_sign": {"agree": 3, "disagree": 0}, "on_each_pair's_order": {"agree": 3, "disagree": 0}}, "all methods": {"on_each_member's_sign": {"agree": 3, "disagree": 0}, "on_each_pair's_order": {"agree": 3, "disagree": 0}}, "HSE06-D3(BJ) against r²SCAN+rVV10": {"on_each_member's_sign": {"agree": 3, "disagree": 0}, "on_each_pair's_order": {"agree": 3, "disagree": 0}, "mean_difference": 0.103, "mean_absolute_difference_as_percent_of_the_mean_size": 9.1, "mean_absolute_difference_in_changes_between_members_as_percent_of_their_mean_size": 11.7}, "rev-vdW-DF2 against r²SCAN+rVV10": {"on_each_member's_sign": {"agree": 3, "disagree": 0}, "on_each_pair's_order": {"agree": 3, "disagree": 0}, "mean_difference": 0.0133, "mean_absolute_difference_as_percent_of_the_mean_size": 1.8, "mean_absolute_difference_in_changes_between_members_as_percent_of_their_mean_size": 10.0}, "ωB97M-V against r²SCAN+rVV10": {"on_each_member's_sign": {"agree": 2, "disagree": 0}, "on_each_pair's_order": {"agree": 1, "disagree": 0}, "mean_difference": 0.105, "mean_absolute_difference_as_percent_of_the_mean_size": 9.9, "mean_absolute_difference_in_changes_between_members_as_percent_of_their_mean_size": 5.0}, "RPBE against r²SCAN+rVV10": {"on_each_member's_sign": {"agree": 3, "disagree": 0}, "on_each_pair's_order": {"agree": 3, "disagree": 0}, "mean_difference": 0.493, "mean_absolute_difference_as_percent_of_the_mean_size": 43.7, "mean_absolute_difference_in_changes_between_members_as_percent_of_their_mean_size": 10.0}}}, {"quantity": "the largest rise on the whole way from the reactants to the products, any desorption included, in eV", "methods_and_checks": ["A model of a step in thermal atomic layer etching. Materials and reagents are varied systematically, so this pair needn't be a known or workable etch. A star marks what is bound to the surface. Each gas is the one written molecule, though some would condense or form dimers, as those of Al and Ga do strongly. Plane-wave PAW DFT on slabs in the DFT code, with no zero-point terms. A learned potential proposed the structures, r²SCAN+rVV10 converged them, and any other method is a single point on those. This sort missed our check against the temperatures at which chlorosilanes begin to exchange Cl for F on fluoride powders, which tests only an order. Over 14 cases, the path's highest point over the free reagent in r²SCAN+rVV10 put 16 of 22 like pairs (73%) in the measured order, where the mark was 75% and chance gives 50%. No other reagent or sort of surface was tested. Si(CH₃)₄, which doesn't react, lay above SiCl₄ on 5 of the 5 fluorides that have both values, where the mark was 5 of 6. No single step's measured barrier was found. RPBE has no dispersion term, so can put a state that dispersion binds, as it does a large adsorbed molecule, far too high. The methods' agreement is therefore also counted without it. A search with twice the effort and another seed led DFT to a highest saddle or a product over 0.1 eV lower in 8 of 28 repeated cases (by up to 1.19 eV), and to another sort of outcome in 3. On bare oxides alone, it found a lower one in 4 of 7. "], "members": [{"member": "SiCl₂(CH₃)₂", "note": "F* + SiCl₂(CH₃)₂ → Cl* + SiFCl(CH₃)₂. Si goes to a terminal F of the same Ti atom. Its own record lists a doubt.", "r²SCAN+rVV10": 1.27, "HSE06-D3(BJ)": 1.4, "rev-vdW-DF2": 1.26, "RPBE": 2.0}, {"member": "SiCl₄", "note": "F* + SiCl₄ → Cl* + SiFCl₃. Si goes to a terminal F of the same Ti atom.", "r²SCAN+rVV10": 1.36, "HSE06-D3(BJ)": 1.48, "rev-vdW-DF2": 1.36, "RPBE": 2.13, "ωB97M-V": 1.48}, {"member": "TiCl₄", "note": "F* + TiCl₄ → Cl* + TiFCl₃. Ti goes to a terminal F of the same Ti atom.", "r²SCAN+rVV10": 0.76, "HSE06-D3(BJ)": 0.82, "rev-vdW-DF2": 0.81, "RPBE": 1.49, "ωB97M-V": 0.85}], "agreement": {"margin": 0.03, "all methods but RPBE": {"on_each_member's_sign": {"agree": 3, "disagree": 0}, "on_each_pair's_order": {"agree": 3, "disagree": 0}}, "all methods": {"on_each_member's_sign": {"agree": 3, "disagree": 0}, "on_each_pair's_order": {"agree": 3, "disagree": 0}}, "HSE06-D3(BJ) against r²SCAN+rVV10": {"on_each_member's_sign": {"agree": 3, "disagree": 0}, "on_each_pair's_order": {"agree": 3, "disagree": 0}, "mean_difference": 0.103, "mean_absolute_difference_as_percent_of_the_mean_size": 9.1, "mean_absolute_difference_in_changes_between_members_as_percent_of_their_mean_size": 11.7}, "rev-vdW-DF2 against r²SCAN+rVV10": {"on_each_member's_sign": {"agree": 3, "disagree": 0}, "on_each_pair's_order": {"agree": 3, "disagree": 0}, "mean_difference": 0.0133, "mean_absolute_difference_as_percent_of_the_mean_size": 1.8, "mean_absolute_difference_in_changes_between_members_as_percent_of_their_mean_size": 10.0}, "ωB97M-V against r²SCAN+rVV10": {"on_each_member's_sign": {"agree": 2, "disagree": 0}, "on_each_pair's_order": {"agree": 1, "disagree": 0}, "mean_difference": 0.105, "mean_absolute_difference_as_percent_of_the_mean_size": 9.9, "mean_absolute_difference_in_changes_between_members_as_percent_of_their_mean_size": 5.0}, "RPBE against r²SCAN+rVV10": {"on_each_member's_sign": {"agree": 3, "disagree": 0}, "on_each_pair's_order": {"agree": 3, "disagree": 0}, "mean_difference": 0.743, "mean_absolute_difference_as_percent_of_the_mean_size": 65.8, "mean_absolute_difference_in_changes_between_members_as_percent_of_their_mean_size": 6.7}}}, {"quantity": "the saddle's energy from the gas, in eV", "methods_and_checks": ["A model of a step in thermal atomic layer etching. Materials and reagents are varied systematically, so this pair needn't be a known or workable etch. A star marks what is bound to the surface. Each gas is the one written molecule, though some would condense or form dimers, as those of Al and Ga do strongly. Plane-wave PAW DFT on slabs in the DFT code, with no zero-point terms. A learned potential proposed the structures, r²SCAN+rVV10 converged them, and any other method is a single point on those. This sort missed our check against the temperatures at which chlorosilanes begin to exchange Cl for F on fluoride powders, which tests only an order. Over 14 cases, the path's highest point over the free reagent in r²SCAN+rVV10 put 16 of 22 like pairs (73%) in the measured order, where the mark was 75% and chance gives 50%. No other reagent or sort of surface was tested. Si(CH₃)₄, which doesn't react, lay above SiCl₄ on 5 of the 5 fluorides that have both values, where the mark was 5 of 6. No single step's measured barrier was found. RPBE has no dispersion term, so can put a state that dispersion binds, as it does a large adsorbed molecule, far too high. The methods' agreement is therefore also counted without it. A search with twice the effort and another seed led DFT to a highest saddle or a product over 0.1 eV lower in 8 of 28 repeated cases (by up to 1.19 eV), and to another sort of outcome in 3. On bare oxides alone, it found a lower one in 4 of 7. "], "members": [{"member": "SiCl₂(CH₃)₂", "note": "F* + SiCl₂(CH₃)₂ → Cl* + SiFCl(CH₃)₂. Si goes to a terminal F of the same Ti atom. Its own record lists a doubt.", "r²SCAN+rVV10": 0.9, "HSE06-D3(BJ)": 0.92, "rev-vdW-DF2": 0.96, "RPBE": 2.0}, {"member": "SiCl₄", "note": "F* + SiCl₄ → Cl* + SiFCl₃. Si goes to a terminal F of the same Ti atom.", "r²SCAN+rVV10": 1.0, "HSE06-D3(BJ)": 1.0, "rev-vdW-DF2": 1.08, "RPBE": 2.13, "ωB97M-V": 1.11}, {"member": "TiCl₄", "note": "F* + TiCl₄ → Cl* + TiFCl₃. Ti goes to a terminal F of the same Ti atom.", "r²SCAN+rVV10": 0.37, "HSE06-D3(BJ)": 0.27, "rev-vdW-DF2": 0.52, "RPBE": 1.49, "ωB97M-V": 0.45}], "agreement": {"margin": 0.03, "all methods but RPBE": {"on_each_member's_sign": {"agree": 3, "disagree": 0}, "on_each_pair's_order": {"agree": 3, "disagree": 0}}, "all methods": {"on_each_member's_sign": {"agree": 3, "disagree": 0}, "on_each_pair's_order": {"agree": 3, "disagree": 0}}, "HSE06-D3(BJ) against r²SCAN+rVV10": {"on_each_member's_sign": {"agree": 3, "disagree": 0}, "on_each_pair's_order": {"agree": 3, "disagree": 0}, "mean_difference": -0.0267, "mean_absolute_difference_as_percent_of_the_mean_size": 5.3, "mean_absolute_difference_in_changes_between_members_as_percent_of_their_mean_size": 19.0}, "rev-vdW-DF2 against r²SCAN+rVV10": {"on_each_member's_sign": {"agree": 3, "disagree": 0}, "on_each_pair's_order": {"agree": 3, "disagree": 0}, "mean_difference": 0.0967, "mean_absolute_difference_as_percent_of_the_mean_size": 12.8, "mean_absolute_difference_in_changes_between_members_as_percent_of_their_mean_size": 14.3}, "ωB97M-V against r²SCAN+rVV10": {"on_each_member's_sign": {"agree": 2, "disagree": 0}, "on_each_pair's_order": {"agree": 1, "disagree": 0}, "mean_difference": 0.095, "mean_absolute_difference_as_percent_of_the_mean_size": 13.9, "mean_absolute_difference_in_changes_between_members_as_percent_of_their_mean_size": 4.8}, "RPBE against r²SCAN+rVV10": {"on_each_member's_sign": {"agree": 3, "disagree": 0}, "on_each_pair's_order": {"agree": 3, "disagree": 0}, "mean_difference": 1.12, "mean_absolute_difference_as_percent_of_the_mean_size": 147.6, "mean_absolute_difference_in_changes_between_members_as_percent_of_their_mean_size": 4.8}}}, {"quantity": "the adsorption energy, in eV", "methods_and_checks": ["A model of a step in thermal atomic layer etching. Materials and reagents are varied systematically, so this pair needn't be a known or workable etch. A star marks what is bound to the surface. Each gas is the one written molecule, though some would condense or form dimers, as those of Al and Ga do strongly. Plane-wave PAW DFT on slabs in the DFT code, with no zero-point terms. A learned potential proposed the structures, r²SCAN+rVV10 converged them, and any other method is a single point on those. This sort missed our check against the temperatures at which chlorosilanes begin to exchange Cl for F on fluoride powders, which tests only an order. Over 14 cases, the path's highest point over the free reagent in r²SCAN+rVV10 put 16 of 22 like pairs (73%) in the measured order, where the mark was 75% and chance gives 50%. No other reagent or sort of surface was tested. Si(CH₃)₄, which doesn't react, lay above SiCl₄ on 5 of the 5 fluorides that have both values, where the mark was 5 of 6. No single step's measured barrier was found. RPBE has no dispersion term, so can put a state that dispersion binds, as it does a large adsorbed molecule, far too high. The methods' agreement is therefore also counted without it. A search with twice the effort and another seed led DFT to a highest saddle or a product over 0.1 eV lower in 8 of 28 repeated cases (by up to 1.19 eV), and to another sort of outcome in 3. On bare oxides alone, it found a lower one in 4 of 7. "], "members": [{"member": "SiCl₂(CH₃)₂", "note": "F* + SiCl₂(CH₃)₂ → Cl* + SiFCl(CH₃)₂. Its own record lists a doubt.", "r²SCAN+rVV10": -0.37, "HSE06-D3(BJ)": -0.48, "rev-vdW-DF2": -0.3, "RPBE": 0.24}, {"member": "SiCl₄", "note": "F* + SiCl₄ → Cl* + SiFCl₃.", "r²SCAN+rVV10": -0.36, "HSE06-D3(BJ)": -0.48, "rev-vdW-DF2": -0.28, "RPBE": 0.25, "ωB97M-V": -0.37}, {"member": "TiCl₄", "note": "F* + TiCl₄ → Cl* + TiFCl₃.", "r²SCAN+rVV10": -0.39, "HSE06-D3(BJ)": -0.55, "rev-vdW-DF2": -0.29, "RPBE": 0.26, "ωB97M-V": -0.4}], "agreement": {"margin": 0.03, "all methods but RPBE": {"on_each_member's_sign": {"agree": 3, "disagree": 0}, "on_each_pair's_order": {"agree": 0, "disagree": 0, "too_close_to_tell": 3}}, "all methods": {"on_each_member's_sign": {"agree": 0, "disagree": 3}, "on_each_pair's_order": {"agree": 0, "disagree": 0, "too_close_to_tell": 3}}, "HSE06-D3(BJ) against r²SCAN+rVV10": {"on_each_member's_sign": {"agree": 3, "disagree": 0}, "on_each_pair's_order": {"agree": 0, "disagree": 0, "too_close_to_tell": 3}, "mean_difference": -0.13, "mean_absolute_difference_as_percent_of_the_mean_size": 34.8, "mean_absolute_difference_in_changes_between_members_as_percent_of_their_mean_size": null}, "rev-vdW-DF2 against r²SCAN+rVV10": {"on_each_member's_sign": {"agree": 3, "disagree": 0}, "on_each_pair's_order": {"agree": 0, "disagree": 0, "too_close_to_tell": 3}, "mean_difference": 0.0833, "mean_absolute_difference_as_percent_of_the_mean_size": 22.3, "mean_absolute_difference_in_changes_between_members_as_percent_of_their_mean_size": null}, "ωB97M-V against r²SCAN+rVV10": {"on_each_member's_sign": {"agree": 2, "disagree": 0}, "on_each_pair's_order": {"agree": 0, "disagree": 0, "too_close_to_tell": 1}, "mean_difference": -0.01, "mean_absolute_difference_as_percent_of_the_mean_size": 2.7, "mean_absolute_difference_in_changes_between_members_as_percent_of_their_mean_size": 0.0}, "RPBE against r²SCAN+rVV10": {"on_each_member's_sign": {"agree": 0, "disagree": 3}, "on_each_pair's_order": {"agree": 0, "disagree": 0, "too_close_to_tell": 3}, "mean_difference": 0.623, "mean_absolute_difference_as_percent_of_the_mean_size": 167.0, "mean_absolute_difference_in_changes_between_members_as_percent_of_their_mean_size": null}}}, {"quantity": "the reaction energy, in eV", "methods_and_checks": ["A model of a step in thermal atomic layer etching. Materials and reagents are varied systematically, so this pair needn't be a known or workable etch. A star marks what is bound to the surface. Each gas is the one written molecule, though some would condense or form dimers, as those of Al and Ga do strongly. Plane-wave PAW DFT on slabs in the DFT code, with no zero-point terms. A learned potential proposed the structures, r²SCAN+rVV10 converged them, and any other method is a single point on those. This sort missed our check against the temperatures at which chlorosilanes begin to exchange Cl for F on fluoride powders, which tests only an order. Over 14 cases, the path's highest point over the free reagent in r²SCAN+rVV10 put 16 of 22 like pairs (73%) in the measured order, where the mark was 75% and chance gives 50%. No other reagent or sort of surface was tested. Si(CH₃)₄, which doesn't react, lay above SiCl₄ on 5 of the 5 fluorides that have both values, where the mark was 5 of 6. No single step's measured barrier was found. RPBE has no dispersion term, so can put a state that dispersion binds, as it does a large adsorbed molecule, far too high. The methods' agreement is therefore also counted without it. A search with twice the effort and another seed led DFT to a highest saddle or a product over 0.1 eV lower in 8 of 28 repeated cases (by up to 1.19 eV), and to another sort of outcome in 3. On bare oxides alone, it found a lower one in 4 of 7. "], "members": [{"member": "SiCl₂(CH₃)₂", "note": "F* + SiCl₂(CH₃)₂ → Cl* + SiFCl(CH₃)₂. Its own record lists a doubt.", "r²SCAN+rVV10": -0.26, "HSE06-D3(BJ)": -0.28, "rev-vdW-DF2": -0.24, "RPBE": -0.1}, {"member": "SiCl₄", "note": "F* + SiCl₄ → Cl* + SiFCl₃.", "r²SCAN+rVV10": -0.33, "HSE06-D3(BJ)": -0.34, "rev-vdW-DF2": -0.3, "RPBE": -0.15, "ωB97M-V": -0.28}, {"member": "TiCl₄", "note": "F* + TiCl₄ → Cl* + TiFCl₃.", "r²SCAN+rVV10": 0.0, "HSE06-D3(BJ)": -0.05, "rev-vdW-DF2": -0.02, "RPBE": 0.06, "ωB97M-V": 0.0}], "agreement": {"margin": 0.03, "all methods but RPBE": {"on_each_member's_sign": {"agree": 2, "disagree": 0, "too_close_to_tell": 1}, "on_each_pair's_order": {"agree": 3, "disagree": 0}}, "all methods": {"on_each_member's_sign": {"agree": 2, "disagree": 1}, "on_each_pair's_order": {"agree": 3, "disagree": 0}}, "HSE06-D3(BJ) against r²SCAN+rVV10": {"on_each_member's_sign": {"agree": 2, "disagree": 0, "too_close_to_tell": 1}, "on_each_pair's_order": {"agree": 3, "disagree": 0}, "mean_difference": -0.0267, "mean_absolute_difference_as_percent_of_the_mean_size": 13.6, "mean_absolute_difference_in_changes_between_members_as_percent_of_their_mean_size": 12.1}, "rev-vdW-DF2 against r²SCAN+rVV10": {"on_each_member's_sign": {"agree": 2, "disagree": 0, "too_close_to_tell": 1}, "on_each_pair's_order": {"agree": 3, "disagree": 0}, "mean_difference": 0.01, "mean_absolute_difference_as_percent_of_the_mean_size": 11.9, "mean_absolute_difference_in_changes_between_members_as_percent_of_their_mean_size": 15.2}, "ωB97M-V against r²SCAN+rVV10": {"on_each_member's_sign": {"agree": 1, "disagree": 0, "too_close_to_tell": 1}, "on_each_pair's_order": {"agree": 1, "disagree": 0}, "mean_difference": 0.025, "mean_absolute_difference_as_percent_of_the_mean_size": 15.2, "mean_absolute_difference_in_changes_between_members_as_percent_of_their_mean_size": 15.2}, "RPBE against r²SCAN+rVV10": {"on_each_member's_sign": {"agree": 2, "disagree": 0, "too_close_to_tell": 1}, "on_each_pair's_order": {"agree": 3, "disagree": 0}, "mean_difference": 0.133, "mean_absolute_difference_as_percent_of_the_mean_size": 67.8, "mean_absolute_difference_in_changes_between_members_as_percent_of_their_mean_size": 36.4}}}]}